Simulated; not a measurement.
{"material": "amorphous C₆₁B₂₄N₁₅ at 3.048 g/cm³", "nominal_atomic_percent": {"B": 24.0, "C": 61.0, "N": 15.0}, "how_its_cells_were_made": "Learned potentials (NEPs) cooled 6 melts of about 101 atoms (starting temperature 4800 to 5400 K) at 10 to 180 K/ps, at the stated density. Of several coolings of each, the amorphous one of lowest energy was annealed by the learned potential PET-MAD. The amorphous ones were 4 from NEP89. VASP, in r²SCAN+rVV10 without spin, then relaxed each glass's atoms at 0 K. Springs hindered gas molecules from forming while it was hot. The density is an input. So fast a quench leaves far more dangling bonds than a real film has, and the composition may really crystallise or unmix.", "cell": "Number 2 of 4. One cell's values scatter about the glass's.", "atoms_in_the_cell": {"B": 23, "C": 60, "N": 15}, "structure": {"method": "A learned potential's quench, last relaxed in r²SCAN+rVV10 by our DFT code.", "cubic_cell_side_angstrom": 8.629, "positions_angstrom": {"B": [[4.42, 5.31, 1.2], [1.4, 5.61, 2.89], [8.28, 0.11, 1.08], [6.21, 6.18, 5.0], [3.05, 2.01, 0.17], [5.69, 8.53, 5.96], [5.65, 3.68, 2.79], [3.85, 0.9, 4.33], [4.65, 0.34, 1.25], [0.27, 6.63, 7.47], [3.65, 7.16, 5.34], [1.86, 8.2, 4.24], [1.65, 2.05, 6.32], [1.89, 5.02, 5.61], [2.13, 8.35, 1.4], [5.81, 0.75, 3.42], [2.11, 3.42, 1.87], [5.8, 7.0, 2.22], [0.38, 2.33, 0.49], [5.11, 6.83, 7.24], [8.36, 5.39, 4.36], [0.4, 4.84, 0.78], [3.87, 5.32, 3.32]], "C": [[6.17, 1.49, 8.05], [0.86, 8.08, 5.4], [3.23, 5.91, 7.32], [0.89, 4.58, 6.84], [6.88, 3.83, 8.56], [7.45, 1.71, 7.49], [1.34, 7.21, 6.53], [3.32, 3.08, 2.91], [5.32, 3.16, 6.67], [5.13, 7.02, 5.72], [8.03, 7.8, 5.03], [5.62, 2.82, 8.26], [0.92, 3.31, 4.32], [4.38, 2.87, 0.57], [6.42, 6.33, 7.97], [5.28, 3.58, 4.34], [3.59, 4.55, 7.66], [2.11, 2.71, 4.97], [6.16, 4.62, 4.93], [5.74, 2.35, 5.3], [7.64, 8.4, 3.64], [3.68, 7.04, 8.08], [3.75, 3.44, 6.65], [5.83, 0.26, 0.13], [6.11, 4.37, 6.41], [7.76, 5.92, 1.53], [3.06, 7.13, 1.94], [2.82, 1.95, 3.82], [7.49, 7.4, 7.52], [0.68, 2.46, 3.16], [7.25, 8.31, 6.22], [3.0, 3.84, 5.38], [7.95, 2.23, 2.68], [0.27, 3.34, 6.67], [7.39, 1.97, 5.13], [7.24, 3.61, 2.69], [3.09, 2.09, 7.06], [7.94, 0.96, 6.41], [5.23, 0.54, 7.36], [4.62, 2.67, 2.09], [7.59, 4.39, 1.34], [2.53, 6.35, 6.13], [3.92, 6.66, 0.82], [0.84, 0.7, 6.41], [7.11, 8.07, 0.27], [8.63, 8.06, 2.53], [6.55, 4.93, 7.57], [1.58, 1.41, 3.17], [7.34, 1.29, 3.74], [8.04, 2.92, 7.83], [7.47, 4.21, 4.28], [0.08, 6.53, 2.38], [3.82, 0.89, 7.22], [1.5, 8.41, 7.63], [4.01, 4.24, 0.29], [3.84, 4.05, 4.17], [8.27, 3.2, 5.15], [6.72, 6.73, 0.87], [3.03, 8.46, 7.91], [1.35, 0.04, 2.86]], "N": [[7.65, 6.45, 4.92], [2.79, 6.25, 3.0], [0.65, 5.31, 7.99], [5.21, 1.04, 4.92], [3.22, 0.52, 0.61], [8.08, 1.65, 1.36], [4.9, 1.26, 2.38], [1.01, 8.32, 0.37], [1.78, 2.58, 0.67], [1.45, 4.65, 1.77], [5.09, 5.22, 2.47], [6.29, 7.94, 3.25], [4.47, 7.58, 1.79], [1.11, 4.88, 4.27], [3.23, 8.29, 4.62]]}}, "density": {"method": "It's an input.", "g_per_cm3": 3.05}, "pressure": {"method": "The static pressure at that density, in r²SCAN+rVV10 by our DFT code.", "known_error": "It was within 1.5 GPa of VASP's in 19 films. It depends on the quench, and isn't a prediction of a deposited film's stress.", "gpa": 10.0}, "thermal_conductivity": {"method": "Calculated by the harmonic theory of Allen and Feldman, in r²SCAN+rVV10 without spin, by our plane-wave PAW DFT code. That relaxed the cell's atoms again at its volume, to 0.003 eV/Å, and found its force constants by perturbation theory, at 500 eV and the k-point (¼, ¼, ¼). They were interpolated to 4×4×4 wavevectors. The long-ranged forces of the Born charges are left out in this cell, where the filled and empty levels at that k-point, which may be a defect's, lie within 0.5 eV, and the levels there are smeared by 0.05 eV. A mode's diffusivity sums its couplings to the others by the heat flux, and we gave that sum's delta function a Gaussian's standard deviation of 2.8 meV, which is four spacings of the lower half of the modes. The modes have Bose–Einstein statistics, and the structure is frozen at every temperature. Anharmonicity, the long free paths of sound waves, any electrons' heat and a film's interfaces are left out.", "known_error": "It failed its check, and can read far too low. For 17 films of silicon nitride, silicon and carbon at room temperature, it gave a median 0.7 of the measured value, and 0.4 to 1.0 for eight in ten. It told them apart no better than one constant does. Hydrogenated silicon came out at a third of the measured value, and a bulk diamond-like carbon at under a tenth. Three carbon films read 0.8 to 1.5 at room temperature, and 0.4 to 0.9 at 100 K.", "cautions": ["Some of these results are doubtful; see the notes after them."], "at_300_k_w_per_m_k": 2.06, "along_x_y_and_z_at_300_k_w_per_m_k": [2.13, 2.19, 1.86], "by_temperature_w_per_m_k": {"100 K": 0.431, "150 K": 0.855, "200 K": 1.3, "250 K": 1.71, "300 K": 2.06, "400 K": 2.58, "500 K": 2.91, "600 K": 3.13}, "notes_on_the_results": {"cautions": ["In this cell, halving or doubling the Gaussian changes the value at 300 K by 10%.", "In this cell, halving or doubling the Gaussian changes the value at 100 K by 35%."]}}, "notes_on_the_results": {"remarks": ["2 of the 6 melts ended with crystallites or stacked layers, and are left out."]}, "run_times": ["r²SCAN+rVV10 relaxation, perturbation theory and Allen–Feldman sums in our DFT code (98 atoms): 254 s on 16 vCPUs (AMD EPYC)."]}